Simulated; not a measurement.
{"title": "GeH₄(g) → GeH₃* + H*, at the two atoms of one dimer (bare Ge and bare Ge) on Si(001)-2×1, with its top two layers of Ge", "sort": "dissociative adsorption", "process": "epitaxy on Si from the vapour, or its doping, pretreatment or contamination", "equation": "GeH₄(g) → GeH₃* + H*", "surface": "Si(001)-2×1, with its top two layers of Ge: rows of dimers, eight to a cell. It is clean. The site is the two atoms of one dimer (Ge and Ge), which are bare. In the equation, * marks a group on the surface.", "molecules": ["germane"], "series": [{"series": "dissociative adsorption, as the top layers change (reaction: GeH₄(g) → GeH₃* + H*; crystal: Si; face: (001)-2×1; cover of the other sites: none; site: the two atoms of one dimer)", "what_changes": "the top layers", "here": "with its top two layers of Ge, at the two atoms of one dimer (bare Ge and bare Ge)"}, {"series": "dissociative adsorption, as the reaction changes (crystal: Si; face: (001)-2×1; cover of the other sites: none; top layers: with its top two layers of Ge; at the two atoms of one dimer (bare Ge and bare Ge))", "what_changes": "the reaction", "here": "GeH₄(g) → GeH₃* + H*"}], "method": {"slab": "The slab has 7 atomic layers, and was built at the bulk's r²SCAN+rVV10 lattice constants. Its lowest two layers are held, as is the underside's ending of H. The top's reconstruction and cover were chosen, and weren't tested against others. For this record DFT relaxed all but the 64 held atoms of the slab's 144 (Ge₃₂Si₈₀H₃₂), in a periodic cell of 15.37 by 15.37 Å at 90° (2.36 nm²) that is 25 Å high.", "dft": "Plane-wave PAW DFT in our DFT code, with a cutoff of 510 eV (around which the plane waves fade out), the single k-point (0.25, 0.25), Gaussian smearing of 0.02 eV and a dipole correction. Each gas is one molecule in a box, at the same cutoff. Structures were converged on r²SCAN+rVV10's own forces, to 0.03 eV/Å unless a doubt says otherwise, by our optimiser, in which a learned potential only chooses the next point. Each energy is then a single point with a search for lower electronic states, magnetic ones included. The values in HSE06-D3(BJ), rev-vdW-DF2 and RPBE are such single points on r²SCAN+rVV10's structures, and not those methods' own minima or saddles. RPBE has no dispersion term, so can put a state that dispersion binds, as it does a large adsorbed molecule, far too high.", "search": "Paths were searched with the potential PET-MAD (PET-MAD-S 1.6, learned from r²SCAN without spin), with D3(BJ) added. From 2 choices of reacting atoms it relaxed 200 poses with the bonds half made, tried to climb from 15 of them to saddles, and drove the bonds from 36 other starts, and found 13 paths, repeats included. Some of those tries were on this slab with its other bare atoms of group IV capped by H, since the potential can let them catch the fragments. A saddle from there was only a first guess on the bare slab. 2 of the lowest paths were then tried in DFT. The record gives one that runs downhill from the gas if there is one, and otherwise the lowest, preferring those without side reactions. Each saddle has a negative curvature in DFT, and was followed down on both sides. A lower path, or another reaction altogether, may exist. Any barrier between the gas and the path's start wasn't searched for in DFT. For the adsorbed gas, DFT also began from a like step's form, with this step's elements put in and relaxed on a learned potential.", "zero_point_terms": "They are harmonic, from the vibrations of 11 atoms at and around the reacting bonds, with all the others held. Each is for r²SCAN+rVV10's own states, and needn't suit a method whose value is between others.", "warnings": "The optimiser's points go through the program's interface for dynamics, which can warn of a trajectory's energy whenever the search jumps to an unrelated structure. A real change of electronic state at a given structure shows against its single point, and is then listed as a doubt."}, "known_errors": ["This sort of step missed our check against measurements. Against 3 measured activation energies of hydrides' and HCl's sticking on Si(001) and Ge(001), with zero-point terms added and the lowest of our mechanisms for each, r²SCAN+rVV10 was off by 0.33 eV on average (98% of their mean size), and too low in each. On the same structures the error was 0.26 eV (77%) in HSE06-D3(BJ), 0.21 eV (62%) in rev-vdW-DF2, 0.19 eV (57%) in RPBE. An apparent activation energy of sticking is only a rough measure of the saddle's energy from the gas.", "In 94 random steps of this kind, a second search with two to four times the tries found a path more than 0.1 eV lower, or one with no barrier, in 6, where barriers averaged 1.0 eV. Six slower ones hadn't ended, and neither search can find a mechanism that wasn't among its routes.", "On our structures, mostly of non-metals, VASP's single points repeated 133 of r²SCAN+rVV10's barriers to 0.008 eV on average (1% of their mean size), and 159 reaction energies to 0.012 eV (1%). A finer k-mesh moved such values by under 0.01 eV on average (under 1%), and by 0.17 eV at most.", "Energies are electronic ones, extrapolated to no smearing, with no zero-point, thermal or entropy terms and no spin–orbit coupling. They hold for this slab and coverage, and the slab's size wasn't varied for this case."], "reacting_bonds": {"site_and_mechanism": "GeH₃ goes to a surface Ge atom and H to the other", "bonds_to_form": ["Ge145–Ge12", "H146–Ge11"], "bonds_to_break": ["Ge145–H146"]}, "outcome": "One saddle was found on the path.", "values": [{"quantity": "barrier", "definition": "The energy of the saddle less that of the adsorbed complex. The path itself starts 0.07 eV above the latter, and no barrier between those two was calculated. In RPBE, another of the path's saddles or minima gives a larger value, which is the one given.", "eV": {"r²SCAN+rVV10": 0.75, "HSE06-D3(BJ)": 0.86, "rev-vdW-DF2": 0.84, "RPBE": 0.78}, "agreement": "The slab's 3 methods with dispersion span 0.11 eV, or 15% of r²SCAN+rVV10's value.", "zero_point_term_to_add_eV": {"r²SCAN+rVV10": -0.04}}, {"quantity": "saddle's energy from the gas", "definition": "The energy of the saddle less that of the reactants apart. It's negative where the saddle lies below the gas's level.", "eV": {"r²SCAN+rVV10": 0.3, "HSE06-D3(BJ)": 0.29, "rev-vdW-DF2": 0.46, "RPBE": 0.85}, "agreement": "The slab's 3 methods with dispersion agree on the sign, and span 0.17 eV, or 57% of r²SCAN+rVV10's value. RPBE, without dispersion, has the same sign as r²SCAN+rVV10.", "zero_point_term_to_add_eV": {"r²SCAN+rVV10": -0.03}}, {"quantity": "reverse barrier", "definition": "The energy of the saddle less that of the path's end.", "eV": {"r²SCAN+rVV10": 1.97, "HSE06-D3(BJ)": 2.03, "rev-vdW-DF2": 1.77, "RPBE": 1.76}, "agreement": "The slab's 3 methods with dispersion span 0.26 eV, or 13% of r²SCAN+rVV10's value.", "zero_point_term_to_add_eV": {"r²SCAN+rVV10": -0.06}}, {"quantity": "largest rise", "definition": "Each method's own largest rise from one state to a later one, between the reactants and the products, among the states that it calculated. In r²SCAN+rVV10 it's from the adsorbed complex to the saddle.", "eV": {"r²SCAN+rVV10": 0.75, "HSE06-D3(BJ)": 0.86, "rev-vdW-DF2": 0.84, "RPBE": 0.85}, "agreement": "The slab's 3 methods with dispersion span 0.11 eV, or 15% of r²SCAN+rVV10's value.", "zero_point_term_to_add_eV": {"r²SCAN+rVV10": -0.04}}, {"quantity": "adsorption energy", "definition": "The energy of the adsorbed complex less that of the reactants apart. It's negative where the gas binds, before it reacts. Only places near the reacting sites were searched.", "eV": {"r²SCAN+rVV10": -0.45, "HSE06-D3(BJ)": -0.57, "rev-vdW-DF2": -0.38, "RPBE": 0.14}, "agreement": "The slab's 3 methods with dispersion agree on the sign, and span 0.19 eV, or 42% of r²SCAN+rVV10's value. RPBE, without dispersion, has the opposite sign to r²SCAN+rVV10.", "zero_point_term_to_add_eV": {"r²SCAN+rVV10": 0.02}}, {"quantity": "reaction energy", "definition": "The energy of the path's end less that of the reactants apart. It's negative where the step releases energy. The product is the minimum in which this path ends, and may not be the lowest.", "eV": {"r²SCAN+rVV10": -1.66, "HSE06-D3(BJ)": -1.74, "rev-vdW-DF2": -1.31, "RPBE": -0.91}, "agreement": "The slab's 3 methods with dispersion agree on the sign, and span 0.43 eV, or 26% of r²SCAN+rVV10's value. RPBE, without dispersion, has the same sign as r²SCAN+rVV10.", "zero_point_term_to_add_eV": {"r²SCAN+rVV10": 0.03}}], "rate_constants": {"about": "log₁₀ of rates in s⁻¹ over one saddle at one site, by harmonic transition-state theory. Each takes its method's energies, and r²SCAN+rVV10's quantum vibrations of the atoms that the zero-point terms cover, with those under 50 cm⁻¹ raised to that. The spread is that of the methods with dispersion. It isn't the whole error, since tunnelling, other paths, anharmonic motion and the other atoms' entropy are left out. None is given where a barrier is too low for the theory, or from a molecule that the method binds by under 3kT. They haven't been checked against measurements, and aren't rates of growth or etching.", "tables": [{"of": "From the gas over the saddle. It's for a free site and an ideal gas at 1 Torr, and holds while adsorbed molecules mostly desorb again. None is given where they would mostly fill the site.", "rates": [{"celsius": 400, "log10_per_second": {"r²SCAN+rVV10": 0.6, "HSE06-D3(BJ)": 0.7, "rev-vdW-DF2": -0.6, "RPBE": -3.5}, "spread_in_decades": 1.3}, {"celsius": 600, "log10_per_second": {"r²SCAN+rVV10": 1.2, "HSE06-D3(BJ)": 1.3, "rev-vdW-DF2": 0.4, "RPBE": -1.9}, "spread_in_decades": 0.9}, {"celsius": 800, "log10_per_second": {"r²SCAN+rVV10": 1.7, "HSE06-D3(BJ)": 1.7, "rev-vdW-DF2": 1.0, "RPBE": -0.9}, "spread_in_decades": 0.7}, {"celsius": 1000, "log10_per_second": {"r²SCAN+rVV10": 2.0, "HSE06-D3(BJ)": 2.1, "rev-vdW-DF2": 1.4, "RPBE": -0.1}, "spread_in_decades": 0.7}]}, {"of": "From the adsorbed complex over the saddle. The molecule can desorb instead, so this doesn't rank gases by how readily they react. In RPBE another saddle or minimum gives a larger rise, so there the step is probably slower.", "rates": [{"celsius": 400, "log10_per_second": {"r²SCAN+rVV10": 6.7, "HSE06-D3(BJ)": 5.9, "rev-vdW-DF2": 6.1, "RPBE": null}, "spread_in_decades": 0.8}, {"celsius": 600, "log10_per_second": {"r²SCAN+rVV10": 8.0, "HSE06-D3(BJ)": 7.3, "rev-vdW-DF2": 7.5, "RPBE": null}, "spread_in_decades": 0.7}, {"celsius": 800, "log10_per_second": {"r²SCAN+rVV10": 8.7, "HSE06-D3(BJ)": 8.2, "rev-vdW-DF2": 8.3, "RPBE": null}, "spread_in_decades": 0.5}, {"celsius": 1000, "log10_per_second": {"r²SCAN+rVV10": 9.3, "HSE06-D3(BJ)": 8.9, "rev-vdW-DF2": 8.9, "RPBE": null}, "spread_in_decades": 0.4}]}, {"of": "Backwards from the path's end over the saddle.", "rates": [{"celsius": 400, "log10_per_second": {"r²SCAN+rVV10": -1.3, "HSE06-D3(BJ)": -1.8, "rev-vdW-DF2": 0.1, "RPBE": 0.2}, "spread_in_decades": 1.9}, {"celsius": 600, "log10_per_second": {"r²SCAN+rVV10": 2.0, "HSE06-D3(BJ)": 1.6, "rev-vdW-DF2": 3.1, "RPBE": 3.2}, "spread_in_decades": 1.5}, {"celsius": 800, "log10_per_second": {"r²SCAN+rVV10": 4.1, "HSE06-D3(BJ)": 3.8, "rev-vdW-DF2": 5.0, "RPBE": 5.0}, "spread_in_decades": 1.2}, {"celsius": 1000, "log10_per_second": {"r²SCAN+rVV10": 5.5, "HSE06-D3(BJ)": 5.2, "rev-vdW-DF2": 6.3, "RPBE": 6.3}, "spread_in_decades": 1.1}]}]}, "states": {"about": "All of these are r²SCAN+rVV10's, unless a key names another method. An atom's number is its place in the cell, and a bonded neighbour is any atom within about 1.3 times the sum of the covalent radii, which at a saddle can be a mere contact. Energies count from the surface before the step, with any arriving gas far away. An imaginary wavenumber is from DFT's curvature along a direction that the optimiser's model gave, so its size is a lower limit. Stiff vibrations are the harmonic ones above 1300 cm⁻¹, of the atoms around the reacting bonds alone. Bader's charges are left out where their basins were doubtful, and on a slab with covalent bonds between like atoms, where their signs can mislead. Löwdin's are on another scale, and are too positive by the electrons that their orbitals miss, as their mean shows. A slab's gap and edges are those of the whole thin slab at its k-points, surface states and underside included, so they aren't the material's own. Those points omit Γ, so they can overstate even the slab's gap, and serve only to compare states. Where a molecule has no bound empty level, its LUMO is a state of its box. The dipole is the whole cell's, and is positive where its positive end is on top.", "in_order": [{"state": "the surface before the step", "is": "a minimum", "bonded_neighbours_Å": {"Ge11": "Ge27 2.40, Ge23 2.40, Ge12 2.52", "Ge12": "Ge24 2.50, Ge28 2.50, Ge11 2.52"}, "loewdin_charges_e": {"Ge11": 0.23, "Ge12": -0.08, "mean of all atoms": 0.04}, "gap_eV": {"r²SCAN+rVV10": 0.76, "HSE06-D3(BJ)": 1.14}, "band_edges_from_the_vacuum_eV": {"r²SCAN+rVV10": {"highest_filled": -5.04, "lowest_empty": -4.28}, "HSE06-D3(BJ)": {"highest_filled": -5.16, "lowest_empty": -4.02}}, "dipole_e_Å": 0.0}, {"state": "the arriving gas", "is": "a molecule of GeH₄", "lengths_Å": {"Ge145–H146": 1.52}, "stiff_vibrations_per_cm": [2165, 2175, 2176, 2176], "bonded_neighbours_Å": {"Ge145": "H146 1.52, H149 1.52, H148 1.52, H147 1.52", "H146": "Ge145 1.52"}, "loewdin_charges_e": {"Ge145": 0.39, "H146": -0.04, "mean of all atoms": 0.04}, "homo_lumo_gap_eV": {"r²SCAN+rVV10": 8.5, "HSE06-D3(BJ)": 8.66}}, {"state": "the adsorbed complex", "is": "a minimum off the path, the lowest that was found with the gas whole, which may lie at another site", "energy_eV": -0.45, "lengths_Å": {"Ge145–H146": 1.58, "H146–Ge11": 1.97, "Ge145–Ge11": 3.29}, "stiff_vibrations_per_cm": [1822, 2153, 2180, 2181], "bonded_neighbours_Å": {"Ge11": "Ge27 2.42, Ge23 2.42, Ge12 2.55", "Ge145": "H149 1.52, H148 1.52, H147 1.52, H146 1.58", "H146": "Ge145 1.58"}, "loewdin_charges_e": {"Ge11": 0.19, "Ge145": 0.47, "H146": -0.06, "mean of all atoms": 0.04}, "gap_eV": {"r²SCAN+rVV10": 0.81, "HSE06-D3(BJ)": 1.2}, "dipole_e_Å": 0.23}, {"state": "the path's start", "is": "a minimum", "energy_eV": -0.38, "lengths_Å": {"Ge145–Ge12": 3.95, "H146–Ge11": 1.95, "Ge145–H146": 1.58}, "stiff_vibrations_per_cm": [1817, 2165, 2197, 2207], "bonded_neighbours_Å": {"Ge11": "H146 1.95, Ge23 2.42, Ge27 2.42, Ge12 2.55", "Ge12": "Ge24 2.50, Ge28 2.50, Ge11 2.55", "Ge145": "H149 1.51, H148 1.51, H147 1.52, H146 1.58", "H146": "Ge145 1.58, Ge11 1.95"}, "loewdin_charges_e": {"Ge11": 0.19, "Ge12": -0.12, "Ge145": 0.47, "H146": -0.06, "mean of all atoms": 0.04}, "gap_eV": {"r²SCAN+rVV10": 0.78, "HSE06-D3(BJ)": 1.16}, "dipole_e_Å": 0.32}, {"state": "the saddle", "is": "a saddle", "energy_eV": 0.3, "lengths_Å": {"Ge145–Ge12": 2.86, "H146–Ge11": 1.66, "Ge145–H146": 1.88}, "angles_deg": {"H146–Ge145–Ge12": 75, "Ge145–H146–Ge11": 125}, "imaginary_wavenumber_per_cm": 333, "stiff_vibrations_per_cm": [1564, 2070, 2117, 2160], "bonded_neighbours_Å": {"Ge11": "H146 1.66, Ge27 2.41, Ge23 2.42, Ge12 2.50", "Ge12": "Ge28 2.45, Ge24 2.45, Ge11 2.50, Ge145 2.86", "Ge145": "H148 1.52, H149 1.52, H147 1.54, H146 1.88, Ge12 2.86", "H146": "Ge11 1.66, Ge145 1.88"}, "loewdin_charges_e": {"Ge11": 0.13, "Ge12": -0.13, "Ge145": 0.46, "H146": -0.05, "mean of all atoms": 0.04}, "gap_eV": {"r²SCAN+rVV10": 0.79, "HSE06-D3(BJ)": 1.17}, "dipole_e_Å": 0.21}, {"state": "the path's end", "is": "a minimum", "energy_eV": -1.66, "lengths_Å": {"Ge145–Ge12": 2.41, "H146–Ge11": 1.54, "Ge145–H146": 4.3}, "stiff_vibrations_per_cm": [2051, 2099, 2131, 2143], "bonded_neighbours_Å": {"Ge11": "H146 1.54, Ge27 2.42, Ge23 2.42, Ge12 2.49", "Ge12": "Ge145 2.41, Ge24 2.42, Ge28 2.42, Ge11 2.49", "Ge145": "H147 1.52, H148 1.53, H149 1.53, Ge12 2.41", "H146": "Ge11 1.54"}, "loewdin_charges_e": {"Ge11": 0.1, "Ge12": 0.03, "Ge145": 0.29, "H146": -0.02, "mean of all atoms": 0.04}, "gap_eV": {"r²SCAN+rVV10": 0.79, "HSE06-D3(BJ)": 1.17}, "dipole_e_Å": 0.04}]}, "structures": {"about": "Positions in Å of the reacting groups and the atoms that hold them, with the vacuum along +z. The slab is periodic in its plane, so two bonded atoms may be printed a cell apart. The minima and saddles are r²SCAN+rVV10's.", "the path's start": "Ge11 8.58 7.69 14.77; Ge12 11.01 7.69 15.54; Ge23 7.75 5.62 13.82; Ge24 11.47 5.91 13.84; Ge27 7.75 9.75 13.81; Ge28 11.46 9.47 13.84; Ge145 7.86 7.70 17.93; H146 7.50 7.68 16.39; H147 6.51 7.74 18.63; H148 8.62 6.42 18.20; H149 8.69 8.94 18.17", "the saddle": "Ge11 8.43 7.68 14.83; Ge12 10.89 7.69 15.32; Ge23 7.74 5.60 13.82; Ge24 11.48 5.85 13.81; Ge27 7.74 9.76 13.81; Ge28 11.47 9.53 13.82; Ge145 9.46 7.73 17.80; H146 8.14 7.69 16.47; H147 8.15 7.81 18.61; H148 10.12 6.40 18.14; H149 10.25 8.99 18.13", "the path's end": "Ge11 8.31 7.69 15.08; Ge12 10.79 7.69 15.13; Ge23 7.77 5.67 13.84; Ge24 11.46 5.80 13.77; Ge27 7.77 9.70 13.84; Ge28 11.46 9.58 13.77; Ge145 12.03 7.66 17.20; H146 7.79 7.69 16.53; H147 11.90 8.98 17.94; H148 11.57 6.52 18.10; H149 13.51 7.44 16.85"}, "run_times": ["relaxations with the learned potential PET-MAD and D3(BJ) (144 atoms): 44 s on 8 vCPUs (AMD EPYC).", "r²SCAN+rVV10 relaxation in our DFT code, with the learned potential PET-MAD choosing the steps, 5 runs (144 to 149 atoms): 75 to 174 s each on 16 vCPUs (AMD EPYC, Intel Xeon 6975P-C).", "r²SCAN+rVV10 single point in our DFT code, with a search for lower electronic states, 8 runs (144 to 149 atoms): 101 to 292 s each on 16 vCPUs (AMD EPYC, AMD EPYC 9755, Intel Xeon).", "search for the step's paths with the learned potential PET-MAD and D3(BJ), 2 runs (149 to 163 atoms): 4,529 to 7,747 s each on 16 vCPUs (AMD EPYC).", "r²SCAN+rVV10 relaxation of a molecule in our DFT code, with the learned potential PET-MAD choosing the steps (5 atoms): 18 s on 8 vCPUs (AMD EPYC).", "r²SCAN+rVV10 single point of a molecule in our DFT code, with a search for lower electronic states (5 atoms): 19 s on 8 vCPUs (AMD EPYC).", "r²SCAN+rVV10 search for saddles and their ends in our DFT code, with the learned potential PET-MAD choosing the steps (149 atoms): 861 s on 16 vCPUs (AMD EPYC).", "rev-vdW-DF2 single point of a molecule in our DFT code, with a search for lower electronic states (5 atoms): 11 s on 8 vCPUs (AMD EPYC).", "RPBE single point of a molecule in our DFT code, with a search for lower electronic states (5 atoms): 6 s on 8 vCPUs (AMD EPYC).", "HSE06-D3(BJ) single point of a molecule in our DFT code, with a search for lower electronic states (5 atoms): 16 s on 8 vCPUs (AMD EPYC).", "rev-vdW-DF2 single point in our DFT code, with a search for lower electronic states (144 atoms): 106 s on 16 vCPUs (AMD EPYC).", "RPBE single point in our DFT code, with a search for lower electronic states (144 atoms): 104 s on 16 vCPUs (AMD EPYC).", "HSE06-D3(BJ) single point in our DFT code, with a search for lower electronic states (144 atoms): 28 s on one H200.", "rev-vdW-DF2 single points on 4 structures in our DFT code, with a search for lower electronic states (149 atoms): 795 s on 16 vCPUs (AMD EPYC 9755).", "RPBE single points on 4 structures in our DFT code, with a search for lower electronic states (149 atoms): 684 s on 16 vCPUs (AMD EPYC 9755).", "HSE06-D3(BJ) single points on 4 structures in our DFT code, with a search for lower electronic states (149 atoms): 101 s on one H100.", "r²SCAN+rVV10 force constants by finite differences in our DFT code, 5 runs (144 to 149 atoms): 527 to 2,132 s each on 16 vCPUs (AMD EPYC, AMD EPYC 9755, Intel Xeon).", "r²SCAN+rVV10 force constants by finite differences in our DFT code (5 atoms): 53 s on 8 vCPUs (AMD EPYC).", "search for paths from the adsorbed complex with the learned potential PET-MAD and D3(BJ) (149 atoms): 2,526 s on 8 vCPUs (AMD EPYC 9755).", "r²SCAN+rVV10 search for a saddle in our DFT code, with the learned potential PET-MAD choosing the steps (149 atoms): 355 s on 16 vCPUs (AMD EPYC 9755)."]}